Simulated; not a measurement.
{"formula": "KCrV2O7", "space_group": "P2/c", "property": "surface energy and band edges", "of": {"face": "(1 0 0)", "termination": "half a plane of K, with O at 1.13 Å beneath it as cut"}, "method": {"name": "r²SCAN+U (U = 1 eV on Cr and 1 eV on V) on a slab, with HSE06 for the band edges that are marked so", "program": "dft", "known_error": "Magnets with a gap are untested, and on ten faces of other crystals ionisation energies were on average 0.8 eV too low in r²SCAN and 0.4 eV off in HSE06, and up to 1.7 and 1.1 too low. No slab in those tests had a U."}, "notes": ["The slab was started in the crystal's magnetic order, and no other was tried at the face.", "The moments are sizes, for each element's outermost atoms, however deep those lie. Each is within a sphere whose radius is about 0.4 of its atom's shortest bond, so a change in that bond at the face changes the value by that alone.", "The cut leaves half of one plane on each side, and a face that ends in a whole plane can have very different values.", "The cut breaks 36.1 K–O (2.79 to 3.28 Å) bonds per nm², for the two new faces together.", "With a U, the d or f electrons at a face may have several states, and no other was sought.", "The slab is bare and stoichiometric. A learned potential (PET-OMat) chose its cut and starting positions, from which r²SCAN+U relaxed it, with its middle held. A reconstruction may have been missed.", "The remaining notes are on the crystal's structure and ground state.", "In our tests on oxides, the gap in r²SCAN with a U missed measured ones by 0.5 eV on average, and was about as often too wide as too narrow.", "r²SCAN+U can choose the wrong magnetic order, or give one to a crystal that really has none."], "caution": "The crystal's structure or ground state is in some doubt; see the notes after the results.", "structure": {"cell": {"a": 8.107, "b": 4.846, "c": 6.859, "beta": 101.44}, "sites": [["K", "2e", 0, 0.3966, 0.25], ["Cr", "2b", 0.5, 0.5, 0], ["V", "4g", 0.3237, 0.0023, 0.1225], ["O", "2f", 0.5, 0.7138, 0.25], ["O", "4g", 0.1424, 0.1302, 0.6195], ["O", "4g", 0.2875, 0.3223, 0.0193], ["O", "4g", 0.3842, 0.1594, 0.3869]], "relaxed_in": "r²SCAN+U (U = 1 eV on Cr and 1 eV on V)", "starting_structure": "a calculated one from the Materials Project", "slab": {"atoms": 66, "thickness_A": 23.8, "surface_cell": {"a": 4.85, "b": 6.86, "gamma": 90.0}}}, "values": {"surface_energy_J_per_m2": 0.28, "ionisation_energy_eV": 4.42, "electron_affinity_eV": 2.56, "ionisation_energy_hse06_eV": 5.28, "electron_affinity_hse06_eV": 2.17, "gap_at_face_eV": 1.86, "tensile_surface_stress_averaged_over_directions_N_per_m": 0.0, "outer_atoms_move_out_from_slab_middle_A": {"K": -0.45}, "moment_within_spheres_of_topmost_atoms_μB": {"Cr": 2.37}, "their_moment_within_spheres_in_the_crystal_μB": {"Cr": 2.38}}, "ground_state": {"method": "r²SCAN+U", "program": "dft", "energy_above_hull_meV_per_atom": 2, "magnetic_order": "ferromagnetic", "kind_of_order_is_decided_in_this_method": false}, "notes_on_the_results": {"notes": ["The remaining notes are on the crystal's structure and ground state.", "The magnetic order is undecided, since the lowest states are too close to rank with confidence."]}, "run_times": {"this_property": ["The learned potential PET-OMat, first guess at the structure, which DFT may not use (22 atoms): 13 s on 4 vCPUs (Intel Xeon).", "The learned potential PET-OMat, screening and relaxations of candidate slabs, 4 runs: from 2.3 min (at most 96 atoms, 1 face) to 7.5 min (at most 96 atoms, 15 faces) on 16 vCPUs, summing to 19 min.", "r²SCAN+U relaxation in a fixed cell (44 atoms, 12 k-points, spin-polarised, cell with vacuum, 6 steps): 5 s on one H100 GPU.", "r²SCAN+U relaxation in a fixed cell, 5 runs (spin-polarised, cell with vacuum): from 90 s (132 atoms, 4 k-points, 6 steps) to 3.9 min (132 atoms, 6 k-points, 5 steps) on 16 vCPUs, summing to 12 min.", "r²SCAN+U single point, 2 runs (spin-polarised): 35 s (22 atoms, 60 k-points) and 3.0 min (44 atoms, 15 k-points, cell with vacuum) on 4 vCPUs (Intel Xeon Platinum 8488C).", "r²SCAN+U single point, 10 runs (spin-polarised): from 7 s (22 atoms, 54 k-points) to 3.4 min (132 atoms, 6 k-points, cell with vacuum) on 16 vCPUs, summing to 14 min.", "r²SCAN+U single point with band energies, 4 runs (spin-polarised): from 10 s (22 atoms, 45 k-points, bands at 1 k-point) to 9.1 min (132 atoms, 6 k-points, bands at 14 k-points, cell with vacuum) on 16 vCPUs, summing to 16 min.", "HSE06 single point with band energies (22 atoms, 45 k-points, bands at 9 k-points, spin-polarised): 89 s on 16 vCPUs (Intel Xeon).", "HSE06 single point, 3 runs (spin-polarised, cell with vacuum): from 69 s (44 atoms, 6 k-points) to 3.5 min (88 atoms, 4 k-points) on 16 vCPUs (AMD EPYC), summing to 6.5 min.", "Together these used 18 vCPU-hours and 5 s of an H100.", "These runs were for 3 cuts of its faces together."]}}